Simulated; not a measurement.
{"formula": "Ca3Pd4Si4", "space_group": "Immm", "property": "orbital make-up of the electronic states", "method": {"name": "r²SCAN, with Löwdin's projections of the states", "program": "our DFT code", "known_error": "In our tests on 61 crystals, our DFT code and VASP agreed within 0.05 eV on a centre and 1 point on a share nine times in ten, but another choice of orbitals often changes a share by 10 to 60% of itself, and typically moves a centre by 0.1 eV, or by 0.3 for an early metal's d and 0.7 for a metal's p."}, "notes": ["Our DFT code projects the states on free atoms' orbitals, made orthogonal by Löwdin's method, and our own script averages over energy, so counts and shares are approximate.", "A shell's centre is the mean energy of the middle 80% of its filled states, over all its element's atoms, and its marks are the means around their 10% and 90% points. Its count includes its share of the bonds, so a formally empty shell has one too.", "Energies are from the Fermi level, and states are counted down to −12 eV, or −17 for Si 3p. A shell may have gaps between its marks, so its centre is a mean and needn't be a level. Weight in a distant band can pull a mark far out, and the centre too.", "Densities of states are of both spins, and are converged to about 5%, except beside narrow peaks and in dips. Those at the Fermi level are averaged over about 0.1 eV, so beside a steep edge they take in its tail.", "The rest of the states lies in shells that aren't named, such as most elements' outer s, or in no orbital, as between the atoms. Most metals' empty p shells aren't projected on, so their neighbours' counts and shares take in part of that weight.", "The empty d shell of Ca is projected on for the shares, and not for the counts.", "The d shell of Ca is wide enough to take in part of the neighbours' states, so its weight at the Fermi level can be too high."], "structure": {"cell": {"a": 4.171, "b": 4.238, "c": 24.012}, "sites": [["Ca", "2a", 0, 0, 0], ["Ca", "4j", 0.5, 0, 0.1448], ["Pd", "4i", 0, 0, 0.248], ["Pd", "4j", 0.5, 0, 0.4014], ["Si", "4i", 0, 0, 0.4519], ["Si", "4j", 0.5, 0, 0.3022]], "relaxed_in": "r²SCAN", "starting_structure": "a calculated one from the Alexandria database"}, "values": {"filled_shells": {"Pd 4d": {"electrons_per_atom": 9.4, "centre_eV": -3.81, "lower_mark_eV": -5.4, "upper_mark_eV": -2.3}, "Si 3p": {"electrons_per_atom": 3.2, "centre_eV": -3.0, "lower_mark_eV": -5.7, "upper_mark_eV": -0.5}}, "states_at_the_fermi_level_per_eV_per_atom": 0.4, "mean_states_per_eV_per_atom_in_ranges_from_the_fermi_level": {"−1.5 to 0 eV": 0.46, "−0.3 to 0 eV": 0.38, "0 to 0.3 eV": 0.42, "0 to 1.5 eV": 0.43}, "shares_at_the_fermi_level_percent": {"Si 3p": 46, "Pd 4d": 21, "Ca 3d": 20, "the rest": 13}, "states_at_the_fermi_level_per_eV_per_atom_of_its_element": {"Ca 3d": 0.29, "Pd 4d": 0.23, "Si 3p": 0.5}}, "ground_state": {"method": "r²SCAN", "program": "our DFT code", "energy_above_hull_meV_per_atom": 18, "magnetic_order": "none"}, "notes_on_the_results": {"notes": ["Within 1.5 eV of the Fermi level the density of states, per eV and atom and averaged over about 0.1 eV, is highest (0.58) at −0.55 eV. Within 1.5 eV of the Fermi level it is lowest (0.35) at the upper end of that range."]}, "run_times": {"this_property": ["Our DFT code, r²SCAN single point with density of states, 2 runs (11 atoms, 9×9×9 k-mesh, 16×16×16 k-mesh for the density of states): 46 to 56 s each on 16 vCPUs (AMD EPYC).", "Of these, the runs added for the analysis of the shells (methods run: r²SCAN) used 12 vCPU-minutes.", "Of these, the runs added for the analysis of the Fermi level (methods run: r²SCAN) used 15 vCPU-minutes.", "A calculation may also rest on runs that weren't added for it."]}}